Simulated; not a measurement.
{"formula": "Sc0.233Hf0.767N", "space_group": "Fm-3m", "property": "random alloy", "of": {"alloy": "Sc1-xHfxN", "x": 0.767}, "method": {"name": "r²SCAN on a special quasirandom cell of 60 atoms, at 0 K and without the entropy of mixing", "program": "The DFT code, and icet 4.0 for the arrangement", "known_error": "We have no test on such alloys, and in our tests on six alloys of two metals, the mixing energy missed the measured or fitted one by 17 meV per atom on average, and by 48 in Cu–Au."}, "notes": ["Sc and Hf differ by an odd number of valence electrons. The cell has no spin and no defect to compensate that, where a real alloy may trap or compensate its carriers.", "Neither end member was found to have moments, and the cell was calculated without spin.", "The distances are means over each shared site's 6 nearest atoms.", "Our list of phases has no other structure of this formula, so none was compared."], "caution": "Some of these results are doubtful; see the notes after them.", "structure": {"cell": {"a": 4.516}, "sites": [[{"Sc": 0.233, "Hf": 0.767}, "4a", 0, 0, 0], ["N", "4b", 0.5, 0.5, 0.5]], "relaxed_in": "r²SCAN", "starting_structure": "one between the relaxed ScN and HfN, both begun in the structure of ScN, which is a measured one from the Crystallography Open Database"}, "values": {"mixing_energy_meV_per_atom": -45.7, "interaction_parameter_eV_per_shared_site": -0.511, "formation_energy_eV_per_atom": -1.995, "density_g_per_cm3": 11.64, "volume_Å3_per_atom": 11.51, "volume_above_vegards_law_percent": -0.2, "mean_nearest_neighbour_distances_Å": {"Sc–N": 2.26, "Hf–N": 2.26}}, "ground_state": {"method": "r²SCAN", "program": "dft", "energy_above_hull_meV_per_atom": 13}, "notes_on_the_results": {"notes": ["The cell has no gap in r²SCAN, so HSE06 wasn't run.", "Among measured and predicted phases the hull is of HfN (P6_3/mmc) and ScHfN2 (R-3m), and lies 59 meV per atom below the end members in this structure, from which the mixing energy is taken.", "The mixing energy takes the end members on the cell's own k-points, and would be −46.4 meV per atom with them on their usual meshes. In our tests on small cells of metals, the k-points left errors of up to 4 meV per atom in the mixing energy.", "The structure is the supercell's average, in ScN's symmetry, and the atoms lie up to 0.03 Å from its sites. A learned potential took the relaxation's first steps, and DFT finished it.", "The formation energy is relative to hcp Hf, hcp Sc (ferromagnetic in r²SCAN, unlike the real metal; the moments lower it by about 40 meV per atom) and N₂ molecules.", "The HfN on the hull lies 39 meV per atom below a measured form, which is in space group Fm-3m (COD 1539063)."]}, "run_times": {"this_property": ["r²SCAN single point, 11 runs (2 atoms): from 1 s (7×7×7 k-mesh, spin-polarised) to 13 s (4,500 k-points) on 4 vCPUs, summing to 42 s.", "r²SCAN single point (60 atoms, 150 k-points): 14 min on 16 vCPUs (AMD EPYC).", "r²SCAN relaxation, 3 runs (2 atoms): from 2 s (9×9×9 k-mesh, 4 steps) to 11 s (16×16×16 k-mesh, 4 steps) on 4 vCPUs (Intel Xeon), summing to 21 s.", "r²SCAN relaxation (60 atoms, 4×4×4 k-mesh, 5 steps): 29 min on 16 vCPUs (AMD EPYC).", "r²SCAN single point with band energies, 3 runs (2 atoms): from 1 s (10×10×10 k-mesh, bands at 12 k-points) to 4 s (12×12×12 k-mesh, bands at 298 k-points) on 4 vCPUs (Intel Xeon), summing to 7 s.", "The learned potential PET-MAD, first guess at the structure, which DFT may not use (2 atoms): 16 s on 4 vCPUs (AMD EPYC).", "The learned potential PET-MAD, relaxations of the shaken end members, with the choice of their supercell (60 atoms): 29 s on 4 vCPUs (AMD EPYC).", "icet and the learned potential PET-MAD, search for a special quasirandom structure, and its relaxation to start DFT from (60 atoms): 22 s on 4 vCPUs (AMD EPYC).", "Together these used 12 vCPU-hours.", "Its runs, timed or not, include those on its pure end members."]}}